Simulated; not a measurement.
{"formula": "Sc6SbP3S2", "space_group": "C2/m", "property": "electric field gradients and quadrupole couplings", "method": {"name": "r²SCAN", "program": "dft", "known_error": "In our tests on 74 crystals, 83 quadrupole couplings of various elements lay typically 10% from the measured ones, and within 25% four times in five, though small ones can be far off."}, "notes": ["The gradients are for atoms at rest. Vzz is the tensor's principal value of largest size. A coupling is the size of eQVzz/h, for the isotope's tabulated quadrupole moment Q (Stone, IAEA, INDC(NDS)-0833, 2021). A site's number counts its element's sites in the structure's order.", "Spin–orbit coupling is left out, which can move the gradients at and beside Sb. In our tests it moved some heavy elements' by next to nothing, and Bi's in Bi₂Se₃ by over half."], "caution": "Some of these results are doubtful; see the notes after them.", "structure": {"cell": {"a": 16.608, "b": 3.795, "c": 7.657, "beta": 103.59}, "sites": [["Sc", "4i", 0.1656, 0, 0.5896], ["Sc", "4i", 0.1751, 0, 0.0819], ["Sc", "4i", 0.5006, 0, 0.7294], ["Sb", "2a", 0, 0, 0], ["P", "2c", 0, 0, 0.5], ["P", "4i", 0.3345, 0, 0.1688], ["S", "4i", 0.3305, 0, 0.6619]], "relaxed_in": "r²SCAN", "starting_structure": "a calculated one from the Alexandria database"}, "values": {"sites": {"Sc1": {"Vzz_1e21_V_per_m2": -0.3, "asymmetry": 0.83, "isotope": "45Sc", "quadrupole_coupling_size_MHz": 1.59, "highest_NQR_line_MHz": 0.314}, "Sc2": {"Vzz_1e21_V_per_m2": -2.57, "asymmetry": 0.07, "isotope": "45Sc", "quadrupole_coupling_size_MHz": 13.7, "highest_NQR_line_MHz": 2.93}, "Sc3": {"Vzz_1e21_V_per_m2": 2.57, "asymmetry": 0.01, "isotope": "45Sc", "quadrupole_coupling_size_MHz": 13.7, "highest_NQR_line_MHz": 2.93}, "Sb": {"Vzz_1e21_V_per_m2": -2.16, "asymmetry": 0.6, "Vzz_axis": "at 45° to its shortest bond (to Sc)", "isotope": "121Sb", "quadrupole_coupling_size_MHz": 28.3, "highest_NQR_line_MHz": 8.02}, "P1": {"Vzz_1e21_V_per_m2": 1.11, "asymmetry": 0.28}, "P2": {"Vzz_1e21_V_per_m2": -0.64, "asymmetry": 0.34}, "S": {"Vzz_1e21_V_per_m2": -0.73, "asymmetry": 0.24, "isotope": "33S", "quadrupole_coupling_size_MHz": 1.22, "highest_NQR_line_MHz": 0.618}}}, "ground_state": {"method": "r²SCAN", "program": "dft", "energy_above_hull_meV_per_atom": 46, "magnetic_order": "none"}, "notes_on_the_results": {"notes": ["At Sb, a coarser mesh of k-points changes the gradient by 6%.", "By Löwdin's projections, Sb's p orbital along the axis of Vzz holds 1.37 electrons, and the two across it 1.34 each on average. These counts move charge from anions to cations, so they compare only between sites with like neighbours, and to about 0.03 electron. In our tests an imbalance of under 0.2 electron followed the gradient poorly.", "At Sc1, Sc2, Sc3, P1, P2 and S, a coarser mesh of k-points may change the gradient by up to a quarter, or by 0.04 × 10²¹ V/m² where it is small.", "Where the asymmetry is near 1, Vzz's sign and axis say little."]}, "run_times": {"this_property": ["r²SCAN single point with electric field gradients, 2 runs (12 atoms): 12 s (450 k-points) and 22 s (972 k-points) on 16 vCPUs (AMD EPYC).", "r²SCAN single point (12 atoms, 450 k-points): 20 s on 16 vCPUs (AMD EPYC).", "Together these used 14 vCPU-minutes."]}}